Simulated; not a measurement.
{"formula": "Sr2Bi2O2S3", "space_group": "C2/m", "property": "point defect", "of": {"defect": "Li on Sr's site"}, "method": {"name": "HSE06 supercell at one k-point, with the atoms held where r²SCAN left them after a search in PBEsol, and corrected for its size", "program": "VASP 6.6.1, with our DFT code for the band gap and the permittivities, and pydefect 0.10.1 for the correction"}, "notes": ["Charges from +1 to −1 were calculated, in a supercell of 54 atoms whose images lie 10.0 Å apart. There, at one mean-value k-point, away from Γ, VASP relaxed nine defect structures with PBEsol, and then, with r²SCAN, the best at each charge that the defect held. A relaxation stops, often at its first step in the second functional, once it is predicted to gain under 4 meV more in the first or 8 meV in the second, and that gain is counted. One that runs out of steps may have up to 50 meV left. The size correction (after Kumagai and Oba) uses a static permittivity of 12 to 109 by axis.", "Only the nearest neighbours are listed, so longer bonds may be left out.", "A shallow level's depth isn't the hybrid's own, since the model takes its mass and permittivity from the study in r²SCAN.", "The remaining notes are on the crystal's structure and ground state.", "Without spin–orbit coupling, the gap in r²SCAN of a compound of Pb, Bi or Po can be far wider than the real one, as it is in PbTe and Bi₂Te₃.", "With spin–orbit coupling a gap in r²SCAN is usually too narrow, so it needn't be nearer the real one than the gap without."], "caution": "Some of these results are doubtful; see the notes after them.", "values": {"host_band_gap_eV": 2.08, "stable_charges": [0, -1], "transition_levels": [{"charges": "0/-1", "above_valence_band_eV": 0.0, "below_conduction_band_eV": 2.08, "kind": "shallow acceptor"}]}, "structure": {"cell": {"a": 13.143, "b": 3.981, "c": 9.514, "beta": 124.19}, "sites": [["Sr", "4i", 0.0981, 0, 0.3913], ["Bi", "4i", 0.3079, 0, 0.8642], ["O", "4i", 0.313, 0, 0.6509], ["S", "2a", 0, 0, 0], ["S", "4i", 0.3705, 0, 0.2865]], "relaxed_in": "r²SCAN", "starting_structure": "a calculated one, made by putting other elements into a structure from the Materials Project or the Crystallography Open Database and relaxing it with the learned potential PET-OMat"}, "ground_state": {"method": "r²SCAN", "program": "our DFT code", "energy_above_hull_meV_per_atom": 0, "magnetic_order": "none"}, "notes_on_the_results": {"notes": ["VASP then ran HSE06 on two of the defect's structures and on the perfect cell, with the atoms held. Those are the states that were stable in r²SCAN or might become so, and the hybrid hasn't tested any other charge. The valence-band top is the perfect cell's highest level, moved by r²SCAN's step from its k-point to the true top, and the gap of 2.1 eV is HSE06's by our DFT code. These values leave out spin–orbit coupling, which narrows the ground state's gap by 0.47 eV.", "As the Fermi level rises through the gap, the defect's charge goes from 0 to −1. (0/−1) is shallow: no deeper state of its hole was found, and a hydrogen-like model with a calculated band mass of 0.56 free-electron masses binds it by under 0.01 eV. No positive state was found to be stable in the gap.", "Counting from the valence-band top, the study from r²SCAN's energies, in the same gap, has (0/−1) shallow, under 0.01 eV from the valence-band top by a hydrogen-like model.", "At a charge of −1, it has 3 O at 1.97 to 2.01 Å and 1 S at 3.31 Å, where Sr had 3 O at 2.45 to 2.50 Å and 3 S at 3.18 to 3.25 Å (of which 2 S are now 4.12 Å away), and lies 0.9 Å off the site.", "In HSE06 some of the charge is in a band at a charge of 0, so that state is left out.", "These further numbers aren't settled. A state at a charge of 0 isn't counted, since some of the charge is in a band. If it is counted, then by HSE06's own states, at 0 and −1, (0/−1) lies 0.15 eV inside the valence band. The energy of so spread a hole depends on the cell. At its one k-point, the perfect crystal's highest filled level lies 0.36 eV below the valence-band top, and the hole gains up to 0.11 eV by exchange with itself."], "on_the_method": {"known_error": "Only two deep acceptors' levels were checked, which were 0.06 and 0.13 eV deeper than measured."}}, "run_times": {"this_property": ["Our DFT code, r²SCAN single point (9 atoms, 48 k-points): 7 s on 4 vCPUs (AMD EPYC).", "Our DFT code, HSE06 single point with band energies (9 atoms, 54 k-points, bands at 4 k-points): 1.7 min on 16 vCPUs (Intel Xeon).", "Our DFT code, r²SCAN single point with band energies (9 atoms, 108 k-points, bands at 4 k-points): 9 s on 4 vCPUs (Intel Xeon 6975P-C).", "Our DFT code, r²SCAN DFPT Γ-point phonons, permittivity and Born charges with their ground state (9 atoms, 81 k-points, further k-points of its own for the field's response): 54 s on 16 vCPUs (AMD EPYC).", "Our DFT code, r²SCAN DFPT Γ-point phonons with their ground state (9 atoms, 300 k-points): 41 s on 16 vCPUs (AMD EPYC).", "pydefect, finite-size charge corrections, 10 runs: 1 to 2 s each on 4 vCPUs, summing to 19 s.", "Its runs, timed or not, include those on the perfect crystal, and the semilocal search for the defect's structures."]}}